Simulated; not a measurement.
{"formula": "Ag4SnSb", "space_group": "P4mm", "property": "relaxed structure and formation energy", "method": {"name": "r²SCAN", "program": "dft", "known_error": "On alloys and other crystals with few anions or none in our tests, it missed measured formation enthalpies by 0.05 eV per atom and volumes by 1.5% on average. Its competing phases and elements may have used any of our builds. Put on one zero, their energies agreed within 0.13 meV per atom in nine of ten, but about one magnetic run in fifty ended in another state."}, "notes": ["A learned potential took the relaxation's first steps, and DFT finished it. No distortion of lower symmetry was looked for, except any that an order of spins or orbitals brings, so the crystal may be unstable against one.", "The values with spin–orbit coupling rest on a further run, with no atom moved. All the others leave it out.", "The hull is built from a list of measured and predicted phases of these elements, in the same method. Most of those were relaxed by a learned potential and then loosely by DFT, which in a few left the potential's cell as it was.", "In our tests the cohesive energies of 22 transition metals missed by 0.4 eV per atom on average, and a compound carries its elements' errors in proportion.", "The states at the Fermi level are averaged over about 0.1 eV.", "A label such as Ag1 counts that element's sites, in the structure's order.", "The formation energy is relative to fcc Ag, grey Sn and rhombohedral Sb.", "Our list of phases has no other structure of this formula, so none was compared.", "r²SCAN puts grey tin, the reference for Sn, about 0.1 eV per atom too far below white tin, the metal (against the real difference in Mehl et al., arXiv:2010.07168). So a metal's formation energy can be about 0.1 eV too high for each Sn atom, as our fit to measured intermetallics also finds, with a wide scatter. That changes its energy above the hull only where elemental Sn is a competing phase."], "structure": {"cell": {"a": 4.262, "c": 6.86}, "sites": [["Ag", "1a", 0, 0, 0], ["Ag", "1b", 0.5, 0.5, 0.4223], ["Ag", "2c", 0.5, 0, 0.7087], ["Sn", "1a", 0, 0, 0.408], ["Sb", "1b", 0.5, 0.5, 0.011]], "relaxed_in": "r²SCAN", "before_relaxation": {"source": "a calculated one from the Alexandria database", "space_group": "Pm", "cell": {"a": 4.291, "b": 4.295, "c": 6.938, "beta": 92.03}, "sites": [["Ag", "1a", 0, 0, 0], ["Ag", "1a", 0.4823, 0, 0.7081], ["Ag", "1b", 0.017, 0.5, 0.2899], ["Ag", "1b", 0.4986, 0.5, 0.0002], ["Sn", "1a", 0.517, 0, 0.3034], ["Sb", "1b", 0.9818, 0.5, 0.6973]]}}, "values": {"formation_energy_eV_per_atom": 0.062, "energy_above_hull_meV_per_atom": 69, "cohesive_energy_eV_per_atom": 2.82, "band_gap_eV": 0.0, "states_at_fermi_level_per_eV_per_atom": 0.29, "unenhanced_sommerfeld_coefficient_mJ_per_K2_per_mol_of_atoms": 0.68, "density_g_per_cm3": 8.96, "volume_Å3_per_atom": 20.77, "magnetic_order": "none", "formation_energy_with_spin_orbit_eV_per_atom": 0.064, "band_gap_with_spin_orbit_eV": 0.0, "states_at_fermi_level_with_spin_orbit_per_eV_per_atom": 0.29, "dimensions_of_bonding": 3, "is_polar": true, "nearest_neighbours_Å": {"Ag–Sn": 2.8, "Ag–Sb": 2.82, "Ag–Ag": 2.9}, "neighbours": {"Ag1": "1 Sn at 2.80 Å, 4 Ag at 2.92 Å and 4 Sb at 3.01 Å", "Ag2": "1 Sb at 2.82 Å, 4 Ag at 2.90 Å and 4 Sn at 3.02 Å", "Ag3": "8 Ag (2 at 2.90, 2 at 2.92 and 4 at 3.01 Å), 2 Sn at 2.97 Å and 2 Sb at 2.97 Å [cuboctahedron]", "Sn": "9 Ag (1 at 2.80, 4 at 2.97 and 4 at 3.02 Å)", "Sb": "9 Ag (1 at 2.82, 4 at 2.97 and 4 at 3.01 Å)"}, "lowest_mixture_of_other_formulas": [{"formula": "Ag", "share_of_atoms": 0.667}, {"formula": "SnSb", "space_group": "C2/m", "share_of_atoms": 0.333, "formation_energy_eV_per_atom": -0.019, "structure_is_by_analogy": true}], "energy_above_that_mixture_meV_per_atom": 69}, "notes_on_the_results": {"notes": ["The crystal's relaxation began in space group Pm with 6 atoms in the primitive cell, and ended within 0.03 Å of the higher symmetry of space group P4mm.", "No lower state came from starting with parallel or opposed spins."]}, "run_times": {"relaxation_and_ground_state": ["The learned potential PET-MAD, first guess at the structure, which DFT may not use (6 atoms): 11 s on 4 vCPUs (AMD EPYC).", "r²SCAN single point, 7 runs (6 atoms): from 11 s (256 k-points, light settings) to 28 s (240 k-points, spin-polarised, light settings) on 4 vCPUs (AMD EPYC), summing to 2.3 min.", "r²SCAN single point, 4 runs (12 atoms, spin-polarised, light settings): from 14 s (128 k-points) to 17 s (120 k-points) on 16 vCPUs (AMD EPYC), summing to 60 s.", "r²SCAN relaxation, 2 runs (6 atoms): 19 s (640 k-points, 5 steps) and 22 s (300 k-points, 7 steps) on 16 vCPUs (AMD EPYC).", "r²SCAN single point with band energies (6 atoms, 360 k-points, bands at 475 k-points): 16 s on 16 vCPUs (AMD EPYC).", "r²SCAN single point with density of states (6 atoms, 168 k-points, 1,344-point k-mesh for the density of states): 13 s on 16 vCPUs (AMD EPYC).", "r²SCAN+SOC single point with density of states (6 atoms, 168 k-points, 1,344-point k-mesh for the density of states): 42 s on 16 vCPUs (AMD EPYC).", "Together these used 56 vCPU-minutes."]}}